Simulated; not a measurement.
{"formula": "CrV4S8", "space_group": "P6_3/mmc", "property": "relaxed structure and formation energy", "method": {"name": "r²SCAN", "program": "dft", "known_error": "On compounds other than oxides and halides in our tests, it missed measured formation enthalpies by 0.06 eV per atom and volumes by 1.6% on average. Its competing phases and elements may have used one too. Put on one zero, their energies agreed within 0.13 meV per atom in nine of ten, but about one magnetic run in fifty ended in another state."}, "notes": ["A learned potential took the relaxation's first steps, and DFT finished it. No distortion of lower symmetry was looked for, except any that an order of spins or orbitals brings, so the crystal may be unstable against one.", "The hull is built from a list of measured and predicted phases of these elements, in the same method. Most of those were relaxed by a learned potential and then loosely by DFT, which in a few left the potential's cell as it was.", "In our tests the cohesive energies of 22 transition metals missed by 0.4 eV per atom on average, and a compound carries its elements' errors in proportion.", "A label such as V1 counts that element's sites, in the structure's order.", "The formation energy is relative to antiferromagnetic bcc Cr, bcc V and orthorhombic S₈.", "Our list of phases has no other structure of this formula, so none was compared.", "Its gap is called direct or indirect in the zone of the magnetic cell, which is twice as large as the crystal's primitive cell and folds its bands.", "r²SCAN can choose the wrong magnetic order, or give one to a crystal that really has none."], "caution": "Some of these results are doubtful; see the notes after them.", "structure": {"cell": {"a": 6.43, "c": 11.896}, "sites": [["Cr", "2a", 0, 0, 0], ["V", "2b", 0, 0, 0.25], ["V", "6h", 0.4925, 0.985, 0.25], ["S", "4f", "1/3", "2/3", 0.1242], ["S", "12k", 0.1662, 0.3324, 0.6277]], "relaxed_in": "r²SCAN", "before_relaxation": {"source": "a guess, made by putting other elements into another crystal's structure, and relaxing or resizing it with learned potentials", "space_group": "P6_3/mmc", "cell": {"a": 6.408, "c": 11.928}, "sites": [["Cr", "2a", 0, 0, 0], ["V", "2b", 0, 0, 0.25], ["V", "6h", 0.4906, 0.9812, 0.25], ["S", "4f", "1/3", "2/3", 0.1233], ["S", "12k", 0.1662, 0.3324, 0.6279]]}}, "values": {"formation_energy_eV_per_atom": -1.117, "energy_above_hull_meV_per_atom": 44, "cohesive_energy_eV_per_atom": 4.64, "band_gap_eV": 0.27, "gap_is_direct": false, "least_direct_gap_eV": 0.31, "density_g_per_cm3": 3.99, "volume_Å3_per_atom": 16.38, "magnetic_order": "antiferromagnetic", "kind_of_order_is_decided_in_this_method": true, "net_moment_μB_per_formula_unit": 0.0, "dimensions_of_bonding": 3, "is_polar": false, "nearest_neighbours_Å": {"V–S": 2.32, "Cr–S": 2.39}, "neighbours": {"Cr": "6 S at 2.39 Å and 2 V at 2.97 Å [CrS₆ octahedron, angles 84 to 96°]", "V1": "6 S at 2.35 Å, 2 Cr at 2.97 Å and 6 V at 3.22 Å [VS₆ trigonal prism]", "V2": "6 S (2 at 2.32 and 4 at 2.39 Å) and 4 V (2 at 3.07 and 2 at 3.22 Å) [VS₆ trigonal prism]", "S1": "3 V at 2.32 Å", "S2": "3 V (1 at 2.35 and 2 at 2.39 Å) and 1 Cr at 2.39 Å"}, "lowest_mixture_of_other_formulas": [{"formula": "V5S8", "space_group": "C2/m", "share_of_atoms": 0.792, "formation_energy_eV_per_atom": -1.2, "structure_is_from": "the Materials Project"}, {"formula": "Cr2S3", "space_group": "R-3", "share_of_atoms": 0.192, "formation_energy_eV_per_atom": -1.044, "structure_is_from": "the Materials Project"}, {"formula": "VS4", "space_group": "C2/c", "share_of_atoms": 0.016, "formation_energy_eV_per_atom": -0.657, "structure_is_from": "the Materials Project"}], "energy_above_that_mixture_meV_per_atom": 44}, "notes_on_the_results": {"notes": ["Through its 6 S, Cr shares faces with 2 V, and corners with 12 V. Through its 6 S, V1 shares faces with 2 Cr, and edges with 6 V. Through its 6 S, V2 shares edges with 6 V, and corners with 4 Cr.", "The relaxed crystal is itself among the listed phases, one built by analogy with a form of CrNb₄S₈.", "In its magnetic order, a distortion shifts atoms by up to 0.03 Å, which is averaged out in the structure that is given.", "Calculated moments can open a gap as narrow as this crystal's in one that is really a metal, as r²SCAN's do in TaSe₂, though a real gap may also be wider."]}, "run_times": {"relaxation_and_ground_state": ["The learned potential PET-OMat, first guess at the structure, which DFT may not use (26 atoms): 8 s on 4 vCPUs (AMD EPYC).", "r²SCAN single point (26 atoms, 32 k-points, spin-polarised): 73 s on 4 vCPUs (AMD EPYC).", "r²SCAN single point, 50 runs (spin-polarised, light settings): from 41 s to 8.8 min (both of those: 26 atoms, 144 k-points) on 16 vCPUs (AMD EPYC), summing to 2.1 h.", "r²SCAN single point (52 atoms, 72 k-points, spin-polarised, light settings): 13 min on 32 vCPUs (AMD EPYC).", "r²SCAN relaxation, 4 runs (spin-polarised): from 37 s (26 atoms, 144 k-points, 6 steps) to 4.5 min (52 atoms, 54 k-points, 8 steps) on 16 vCPUs (AMD EPYC), summing to 8.8 min.", "r²SCAN single point (26 atoms, 144 k-points, light settings): 31 s on 4 vCPUs (AMD EPYC).", "r²SCAN single point, 34 runs (spin-polarised): from 7 s (26 atoms, 75 k-points, light settings) to 3.6 min (26 atoms, 144 k-points, light settings) on 16 vCPUs, summing to 32 min.", "r²SCAN single point, with its SCF unconverged (52 atoms, 72 k-points, spin-polarised, light settings): 20 min on 16 vCPUs (AMD EPYC).", "r²SCAN single point with band energies, 2 runs (52 atoms, 160 k-points, spin-polarised): 2.3 min (bands at 8 k-points) and 4.5 min (bands at 54 k-points) on 16 vCPUs (AMD EPYC).", "Together these used 59 vCPU-hours."]}}